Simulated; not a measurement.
{"material": "amorphous SiO₂/largely crystalline HfO₂ with an oxide layer of 75% Be and 25% Y", "family": "dipole layers between amorphous silica and largely crystalline hafnia", "design": {"dopant": "Be", "codopant": "Y", "share": 25}, "added_cations_1e14_per_cm2": {"Be": 5.44, "Y": 1.81}, "method": "Learned potentials made this structure. NEP89 quenched the two films, and PET-MAD relaxed them, and then, with every mass set to 25 u, melted the middle of the stack at 5000 K, held it at 3200 K for 4.5 ps, cooled it to 1400 K in 9 ps and then to 100 K, and relaxed it. r²SCAN at 500 eV (PAW, Γ point, dipole correction) then relaxed it for up to 12 steps, towards 0.12 eV/Å. Atoms tagged 0 stayed where the potentials put them, and those tagged 2 moved as one body. The undoped stacks' and crystalline oxides' values were calculated beforehand in the DFT code, with the same PAW files. A threshold shift is the vacuum step of a blank, which is the same stack with a layer of HfO₂, less this stack's.", "check_against_measurements": "This method missed its check: for six elements, differences between mean shifts were 0.32 V off, where 0.25 was allowed and predicting no change gives 0.44. That supports a large change's direction, and not its size. The other quantities are unchecked. No measured shift was compared for Be. Measured with Y alone, in other stacks: −0.14 V for 0.1 nm of its oxide, and −0.22 V for 0.7 nm (Zheng et al., IEEE Transactions on Electron Devices, 2022).", "limits": "There is no silicon channel, gate metal or fixed charge, and the layer was put at the interface by hand. The potentials have no explicit long-range electrostatics. PET-MAD's energies favour large dipoles more than r²SCAN's do, so it probably exaggerates differences between layers. The slab's free faces can set its gap. The melt's height is fixed by an assumed volume for each oxide, which the added thickness mostly repeats.", "note": "This is one small glass. Its step scatters from glass to glass by 0.6 to 1.2 V, depending on the layer, so only the mean of many is a prediction. A state's shares are as the DFT code divides it among the atoms, and another division would give other shares.", "zero_of_the_shifts": "The blank only adds HfO₂ to HfO₂, which should shift nothing, yet its vacuum step lies 0.26 ± 0.05 V from that of the stack with no layer, for an unknown cause. So the zero of these shifts is unsure by about that much, and those from the blank were mostly more negative than the measured ones. This layer's mean shift is negative from the blank and positive from the stack with no layer, so the calculation doesn't show which way it moves a threshold.", "threshold_shift_of_all_cells_V": {"mean": -0.084, "standard_error": 0.073, "cells": 128, "mean_from_the_stack_with_no_layer": 0.18}, "r2SCAN": {"vacuum_step_hafnia_less_silica_eV": -0.859, "slab_gap_eV": 4.452, "highest_filled_state_shares": {"Si": 0.0, "O": 0.96, "Hf": 0.04, "Y": 0.0, "Be": 0.0}, "lowest_empty_state_shares": {"Si": 0.0, "O": 0.41, "Hf": 0.59, "Y": 0.0, "Be": 0.0}, "threshold_shift_V": -1.116, "largest_force_left_eV_per_angstrom": 0.027, "dopants": {"Be": {"effective_coordination_number": 3.07, "oxygen_bond_angstrom": 1.568, "share_of_its_oxygens_on_Si": 0.69, "share_of_its_oxygens_on_Hf": 0.38}, "Y": {"effective_coordination_number": 5.44, "oxygen_bond_angstrom": 2.261, "share_of_its_oxygens_on_Si": 0.58, "share_of_its_oxygens_on_Hf": 0.67}}, "Si_O_Si_bridges": 36, "oxygens_on_one_Si": 24, "O_O_bonds": 0}, "structure_from_the_learned_potentials": {"cell_angstrom": [10.5, 10.5, 28.0], "elements": "Si Si O O O Si O Si Si O O Si O O Si O O O O O O Si O O Si Si Si Si O O O Si O O O O Si O Si O O O O O Si O O O Si O O Si O Si O O Si O O O Si O Si O O O O O Si O Si O O O O Hf O Hf O Hf O O Hf O Hf Hf O O Hf O O O Hf O Hf O Hf O O O Hf O Hf O Hf Hf O Hf O O O O O O O O O O O O Hf O O O O Hf Hf O O Hf O O O Hf Hf Hf O Hf O O Hf O O O Y Be Be Be O O O O O O Be O O O Y Be Be", "tags": "01101100010001111011011010111101100111011111110010010011101000001100010021211111222212222112121221111122111221211121212122121212122221222111221111111111111111111", "positions_angstrom": [[5.265, 9.789, 6.204], [7.581, 5.729, 9.272], [1.134, 5.887, 13.588], [4.364, 3.748, 6.609], [8.633, 5.159, 10.397], [0.25, 9.348, 15.545], [2.082, 4.79, 7.259], [4.171, 7.804, 8.217], [0.012, 1.104, 6.931], [3.012, 9.462, 11.886], [4.382, 6.175, 7.937], [0.307, 8.926, 5.939], [2.952, 1.602, 7.414], [8.748, 3.062, 15.246], [9.468, 8.723, 11.232], [1.444, 8.22, 15.672], [4.191, 6.187, 14.408], [5.263, 8.869, 7.581], [10.046, 2.964, 11.058], [9.933, 10.19, 11.577], [6.665, 4.502, 8.729], [3.694, 8.112, 11.337], [1.775, 2.931, 9.172], [0.81, 10.486, 6.042], [8.742, 2.668, 16.817], [8.231, 9.89, 6.176], [1.104, 6.53, 12.101], [6.695, 7.436, 11.713], [1.919, 3.849, 15.422], [1.521, 1.046, 12.06], [0.596, 0.721, 8.429], [6.689, 0.88, 15.697], [5.914, 10.398, 16.701], [3.448, 6.298, 5.568], [4.139, 8.991, 5.278], [5.191, 8.001, 11.951], [3.006, 0.531, 11.511], [7.637, 2.334, 9.985], [2.056, 1.378, 8.747], [0.639, 10.34, 16.811], [9.433, 8.248, 9.717], [10.449, 7.679, 12.038], [6.723, 6.746, 10.251], [7.846, 2.478, 12.656], [10.084, 4.466, 10.325], [4.33, 1.219, 12.089], [1.498, 8.148, 5.148], [10.365, 4.466, 8.736], [8.213, 3.621, 13.797], [6.758, 9.815, 5.517], [2.825, 8.132, 7.359], [6.306, 3.136, 9.591], [8.307, 6.558, 8.028], [2.994, 7.885, 5.751], [3.916, 8.105, 9.753], [2.895, 0.636, 9.891], [2.444, 2.878, 14.236], [8.932, 0.849, 6.568], [7.074, 6.804, 13.155], [9.318, 9.075, 5.25], [3.603, 5.219, 6.829], [0.397, 2.699, 6.82], [4.455, 2.186, 7.215], [5.073, 0.924, 6.378], [5.569, 3.535, 11.008], [0.718, 5.332, 11.073], [5.297, 2.321, 8.614], [10.45, 8.149, 7.358], [1.056, 3.74, 7.929], [3.75, 7.528, 17.138], [9.045, 8.014, 8.187], [8.076, 9.159, 7.609], [2.047, 5.76, 22.792], [2.1, 7.122, 18.976], [9.043, 5.76, 22.789], [6.004, 5.993, 14.783], [6.233, 5.188, 16.608], [3.842, 6.037, 18.74], [8.676, 6.636, 17.728], [7.133, 0.298, 18.624], [9.036, 2.951, 22.848], [2.042, 0.509, 22.798], [0.294, 1.802, 22.426], [0.298, 0.548, 20.843], [5.467, 2.726, 12.766], [9.049, 9.639, 21.329], [9.048, 0.511, 22.8], [0.293, 3.274, 21.04], [3.795, 7.05, 22.424], [7.599, 8.944, 17.952], [5.438, 4.458, 19.123], [5.544, 8.2, 22.851], [7.349, 5.433, 18.563], [5.54, 0.509, 22.785], [2.017, 8.65, 17.654], [7.303, 0.543, 20.842], [2.046, 4.387, 21.321], [10.486, 8.198, 18.153], [2.121, 4.601, 19.24], [1.949, 1.964, 18.86], [5.349, 3.407, 17.259], [5.348, 9.777, 19.145], [9.04, 4.385, 21.323], [7.281, 5.796, 20.842], [0.097, 6.222, 18.718], [3.774, 0.857, 18.714], [5.889, 2.269, 15.531], [5.538, 4.39, 21.325], [2.047, 2.952, 22.849], [5.761, 6.938, 18.71], [2.045, 8.202, 22.85], [10.229, 2.489, 17.495], [2.011, 9.966, 19.214], [9.058, 0.144, 19.189], [7.299, 8.52, 21.039], [6.456, 7.835, 15.576], [5.54, 5.758, 22.803], [9.15, 4.777, 19.302], [3.783, 0.541, 20.837], [1.167, 3.218, 13.182], [5.546, 9.631, 21.321], [5.537, 2.95, 22.849], [3.633, 4.756, 17.163], [3.796, 8.516, 21.032], [7.087, 0.195, 14.324], [3.79, 1.8, 22.418], [1.854, 3.586, 17.537], [3.792, 3.264, 21.024], [6.682, 4.231, 13.874], [7.294, 7.049, 22.426], [0.298, 8.52, 21.029], [0.299, 5.797, 20.837], [7.287, 3.27, 21.03], [0.363, 0.722, 18.655], [0.298, 7.054, 22.42], [2.046, 9.638, 21.323], [3.799, 5.793, 20.84], [5.676, 8.428, 17.36], [0.832, 5.362, 17.105], [2.608, 6.989, 11.734], [7.29, 1.804, 22.42], [9.05, 8.2, 22.852], [5.604, 1.806, 18.582], [9.354, 4.631, 13.353], [2.387, 6.113, 15.473], [8.975, 8.181, 17.456], [0.425, 10.486, 12.691], [8.479, 2.439, 11.218], [2.6, 1.362, 14.749], [7.893, 8.61, 11.775], [3.57, 2.246, 17.046], [8.015, 1.15, 16.759], [9.305, 8.648, 15.863], [3.827, 3.427, 13.579], [0.34, 4.534, 13.557], [3.328, 10.255, 17.048], [7.625, 3.463, 17.676], [0.083, 10.003, 14.092], [7.928, 8.761, 14.207], [3.183, 1.0, 16.093], [0.764, 2.428, 11.943]]}, "structure_after_r2SCAN": {"cell_angstrom": [10.5, 10.5, 28.0], "elements": "Si Si O O O Si O Si Si O O Si O O Si O O O O O O Si O O Si Si Si Si O O O Si O O O O Si O Si O O O O O Si O O O Si O O Si O Si O O Si O O O Si O Si O O O O O Si O Si O O O O Hf O Hf O Hf O O Hf O Hf Hf O O Hf O O O Hf O Hf O Hf O O O Hf O Hf O Hf Hf O Hf O O O O O O O O O O O O Hf O O O O Hf Hf O O Hf O O O Hf Hf Hf O Hf O O Hf O O O Y Be Be Be O O O O O O Be O O O Y Be Be", "tags": "01101100010001111011011010111101100111011111110010010011101000001100010021211111222212222112121221111122111221211121212122121212122221222111221111111111111111111", "positions_angstrom": [[5.265, 9.789, 6.204], [7.556, 5.743, 9.26], [1.052, 5.996, 13.531], [4.364, 3.748, 6.609], [8.594, 5.183, 10.389], [0.001, 9.532, 15.453], [2.082, 4.79, 7.259], [4.171, 7.804, 8.217], [0.012, 1.104, 6.931], [2.954, 9.493, 11.886], [4.382, 6.175, 7.937], [0.307, 8.926, 5.939], [2.952, 1.602, 7.414], [8.583, 3.242, 15.207], [9.425, 8.81, 11.194], [1.175, 8.387, 15.585], [4.033, 6.294, 14.324], [5.263, 8.869, 7.581], [10.014, 3.01, 11.026], [9.835, 10.309, 11.465], [6.665, 4.502, 8.729], [3.654, 8.161, 11.319], [1.778, 2.93, 9.169], [0.81, 10.486, 6.042], [8.49, 2.846, 16.762], [8.231, 9.89, 6.176], [1.058, 6.625, 12.048], [6.662, 7.503, 11.658], [1.753, 3.989, 15.309], [1.455, 1.096, 12.004], [0.596, 0.721, 8.429], [6.439, 1.092, 15.604], [5.645, 10.593, 16.567], [3.448, 6.298, 5.568], [4.139, 8.991, 5.278], [5.166, 8.09, 11.908], [2.953, 0.562, 11.518], [7.627, 2.322, 9.962], [2.056, 1.378, 8.747], [0.384, 10.522, 16.723], [9.416, 8.244, 9.712], [10.454, 7.823, 12.003], [6.686, 6.779, 10.214], [7.817, 2.558, 12.626], [10.05, 4.512, 10.314], [4.258, 1.256, 12.12], [1.498, 8.148, 5.148], [10.365, 4.466, 8.736], [8.137, 3.755, 13.716], [6.758, 9.815, 5.517], [2.825, 8.132, 7.359], [6.298, 3.136, 9.6], [8.307, 6.558, 8.028], [2.994, 7.885, 5.751], [3.892, 8.148, 9.734], [2.893, 0.644, 9.892], [2.38, 3.017, 14.16], [8.932, 0.849, 6.568], [7.022, 6.913, 13.117], [9.318, 9.075, 5.25], [3.603, 5.219, 6.829], [0.397, 2.699, 6.82], [4.455, 2.186, 7.215], [5.073, 0.924, 6.378], [5.552, 3.512, 11.012], [0.66, 5.435, 11.02], [5.297, 2.321, 8.614], [10.45, 8.149, 7.358], [1.056, 3.74, 7.929], [3.469, 7.696, 17.034], [9.045, 8.014, 8.187], [8.076, 9.159, 7.609], [1.771, 5.988, 22.699], [1.831, 7.305, 18.887], [8.767, 5.988, 22.696], [5.846, 6.116, 14.686], [5.997, 5.346, 16.515], [3.584, 6.232, 18.653], [8.405, 6.81, 17.591], [6.878, 0.461, 18.534], [8.76, 3.178, 22.755], [1.766, 0.737, 22.705], [0.018, 2.029, 22.333], [0.022, 0.776, 20.75], [5.43, 2.736, 12.802], [8.773, 9.867, 21.236], [8.772, 0.739, 22.707], [0.017, 3.502, 20.947], [3.519, 7.278, 22.332], [7.313, 9.122, 17.814], [5.173, 4.662, 19.033], [5.268, 8.427, 22.759], [7.093, 5.637, 18.464], [5.264, 0.737, 22.692], [1.738, 8.824, 17.568], [7.027, 0.77, 20.749], [1.77, 4.615, 21.228], [10.212, 8.357, 18.039], [1.829, 4.796, 19.135], [1.702, 2.144, 18.756], [5.098, 3.586, 17.196], [5.078, 9.965, 19.035], [8.764, 4.613, 21.23], [7.005, 6.024, 20.749], [-0.155, 6.383, 18.602], [3.518, 1.032, 18.632], [5.669, 2.491, 15.432], [5.262, 4.617, 21.232], [1.771, 3.18, 22.756], [5.495, 7.134, 18.564], [1.769, 8.43, 22.758], [9.964, 2.656, 17.452], [1.739, 10.153, 19.12], [8.796, 0.279, 19.093], [7.023, 8.748, 20.947], [6.183, 8.006, 15.449], [5.264, 5.985, 22.71], [8.885, 4.979, 19.204], [3.507, 0.768, 20.744], [1.172, 3.347, 13.042], [5.27, 9.859, 21.228], [5.261, 3.178, 22.756], [3.382, 4.932, 17.093], [3.52, 8.744, 20.939], [6.792, 0.455, 14.186], [3.514, 2.028, 22.325], [1.608, 3.757, 17.44], [3.516, 3.492, 20.931], [6.611, 4.369, 13.768], [7.018, 7.277, 22.334], [0.022, 8.748, 20.937], [0.023, 6.025, 20.744], [7.011, 3.498, 20.937], [0.096, 0.914, 18.579], [0.022, 7.281, 22.327], [1.77, 9.866, 21.23], [3.523, 6.021, 20.748], [5.377, 8.629, 17.218], [0.581, 5.516, 16.981], [2.582, 7.021, 11.682], [7.014, 2.031, 22.328], [8.774, 8.428, 22.759], [5.359, 1.98, 18.493], [9.331, 4.697, 13.28], [2.223, 6.291, 15.417], [8.697, 8.356, 17.34], [0.3, 10.603, 12.603], [8.46, 2.452, 11.197], [2.469, 1.492, 14.66], [7.839, 8.697, 11.71], [3.343, 2.406, 16.958], [7.759, 1.33, 16.669], [9.033, 8.864, 15.752], [3.795, 3.529, 13.553], [0.314, 4.615, 13.512], [3.095, 10.398, 16.972], [7.368, 3.634, 17.614], [-0.129, 10.194, 14.0], [7.643, 8.99, 14.125], [2.993, 1.142, 16.022], [0.752, 2.498, 11.865]]}, "run_times": ["melt and quench of 2 cells with the learned potential PET-MAD, 64 runs (161 atoms): 2,073 to 7,025 s each on 4 vCPUs (AMD EPYC, Intel Xeon).", "r²SCAN relaxation, 128 runs (161 atoms): 112 to 794 s each on 16 vCPUs (AMD EPYC, Intel Xeon).", "HSE06 single point, 4 runs (161 atoms): 350 to 705 s each on 16 vCPUs (AMD EPYC, Intel Xeon)."]}